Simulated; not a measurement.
{"formula": "Pt3Bi2", "space_group": "Ibam", "property": "band gap", "method": {"name": "HSE06, without phonons or spin–orbit coupling, but for the values that name the coupling", "program": "dft", "known_error": "In our tests HSE06 closed several narrow gaps, of up to 0.3 eV, and an optical one of 0.75 eV. A zero can also be false where the real crystal has a lower symmetry."}, "structure": {"cell": {"a": 6.578, "b": 11.566, "c": 5.474}, "sites": [["Pt", "4a", 0, 0, 0.25], ["Pt", "8j", 0.1383, 0.4004, 0], ["Bi", "8j", 0.2414, 0.1583, 0]], "relaxed_in": "r²SCAN", "starting_structure": "a calculated one from the Alexandria database"}, "values": {"band_gap_eV": 0.0, "band_gap_with_spin_orbit_eV": 0.0}, "ground_state": {"method": "r²SCAN", "program": "dft", "energy_above_hull_meV_per_atom": 85, "band_gap_eV": 0.0, "band_gap_with_spin_orbit_eV": 0.0, "magnetic_order": "none"}, "notes_on_the_results": {"notes": ["When HSE06 is made self-consistent with spin–orbit coupling, there is still no gap."]}, "run_times": {"this_property": ["HSE06 single point with band energies (10 atoms, 75 k-points, bands at 11 k-points): 20 s on 16 vCPUs (AMD EPYC).", "r²SCAN+SOC single point with band energies (10 atoms, 135 k-points, with a search for the band edges over many further k-points): 18 s on 16 vCPUs (AMD EPYC).", "HSE06+SOC single point with band energies (10 atoms, 75 k-points, bands at 1 k-point): 5.0 min on 32 vCPUs (Intel Xeon).", "Together these used 2.8 vCPU-hours."]}}